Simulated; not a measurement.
{"formula": "Ho8CoIn3", "space_group": "P6_3mc", "property": "magnetic ground state among collinear orders", "method": {"name": "r²SCAN", "program": "our DFT code", "known_error": "On metals of V to Ni other than oxides and halides in our tests, it told rightly whether a magnet has a net moment or is an antiferromagnet in 82 of 96, made strong magnets' net moments 14% too large on average, and gave moments to 13 of 22 that have no magnetic order. Its competing phases and elements may have used any of our builds. Put on one zero, their energies agreed within 0.13 meV per atom in nine of ten, but about one magnetic run in fifty ended in another state."}, "notes": ["The moments are spins alone, and a site's is that within a sphere whose radius is about 0.4 of its atom's shortest bond.", "A label such as Ho2 counts that element's sites, in the structure's order.", "Ho is calculated as trivalent, with its 4f electrons held in the core, so their moment and levels are left out. Its PAW file is pslibrary's, regenerated with an added f projector that was set by agreement with VASP.", "Plain r²SCAN's moments in the antiferromagnetic metals that we tested were about right where the measured ones are large, but 1 to 2 μB too high where those are about 2 μB or less. Plain r²SCAN also gives moments, small or large, to many metals that have no magnetic order."], "caution": "Some of these results are doubtful; see the notes after them.", "structure": {"cell": {"a": 10.256, "c": 6.963}, "sites": [["Ho", "2a", 0, 0, 0], ["Ho", "2b", "1/3", "2/3", 0.0992], ["Ho", "6c", 0.1778, 0.8222, 0.7802], ["Ho", "6c", 0.4648, 0.5352, 0.4898], ["Co", "2b", "1/3", "2/3", 0.7125], ["In", "6c", 0.1633, 0.8367, 0.2406]], "relaxed_in": "r²SCAN", "starting_structure": "a calculated one from the Materials Project"}, "values": {"magnetic_order_without_4f_moments": "antiferromagnetic", "kind_of_order_is_decided_in_this_method": false, "net_moment_without_4f_moments_μB_per_formula_unit": 0.0, "site_moments_without_4f_moments_μB": {"Ho2": [0.04, -0.04], "Ho3": [0.04, -0.04], "Ho4": [0.04, -0.04], "Co": [0.83, -0.83]}, "list_of_orders": [{"order": "the ground state's order (spins opposed in half of the Co–Co pairs at 6.87 Å)", "energy_meV_per_magnetic_atom": -3.2}, {"order": "spins opposed in all of the Co–Co pairs at 6.87 Å", "energy_meV_per_magnetic_atom": -2.1}, {"order": "spins opposed in 2/3 of the Co–Co pairs at 6.87 Å", "energy_meV_per_magnetic_atom": -0.8}, {"order": "parallel spins on Co", "energy_meV_per_magnetic_atom": 0}]}, "ground_state": {"method": "r²SCAN", "program": "our DFT code", "energy_above_hull_meV_per_atom": 0}, "notes_on_the_results": {"notes": ["By their coarse meshes of k-points, the list's energies can be several meV off.", "The magnetic order is undecided, since the lowest states are too close to rank with confidence. The values are for one of them. Spins are opposed in half of the Co–Co pairs at 6.87 Å and in all at 6.96 Å. The spins form (001) layers 3.5 Å apart, two up and two down.", "This is the lowest state found from six collinear starts. The list's distances and energies, per Co, are from rougher runs with fewer k-points, on the structure relaxed from parallel spins. With the full k-points, and relaxed only where that promised a gain, this state lies 3.3 meV per Co below the state whose large Co spins are parallel. Relaxing this order promised next to no gain, so its structure is the one to which the parallel start relaxed. The list leaves out further states, from +0.9 up."]}}